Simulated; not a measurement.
{"formula": "LaNiPtAl5", "space_group": "Imm2", "property": "relaxed structure and formation energy", "method": {"name": "r²SCAN", "program": "dft", "known_error": "On alloys and other crystals with few anions or none in our tests, it missed measured formation enthalpies by 0.05 eV per atom and volumes by 1.5% on average. Its competing phases and elements may have used any of our builds. Put on one zero, their energies agreed within 0.13 meV per atom in nine of ten, but about one magnetic run in fifty ended in another state."}, "notes": ["A learned potential took the relaxation's first steps, and DFT finished it. No distortion of lower symmetry was looked for, except any that an order of spins or orbitals brings, so the crystal may be unstable against one.", "The values with spin–orbit coupling rest on a further run, with no atom moved. All the others leave it out.", "The hull is built from a list of measured and predicted phases of these elements, in the same method. Most of those were relaxed by a learned potential and then loosely by DFT, which in a few left the potential's cell as it was.", "In our tests the cohesive energies of 22 transition metals missed by 0.4 eV per atom on average, and a compound carries its elements' errors in proportion.", "The states at the Fermi level are averaged over about 0.1 eV.", "A label such as Al1 counts that element's sites, in the structure's order.", "The formation energy is relative to double hcp La, ferromagnetic fcc Ni, fcc Pt and fcc Al.", "Our list of phases has no other structure of this formula, so none was compared."], "structure": {"cell": {"a": 4.076, "b": 7.147, "c": 9.819}, "sites": [["La", "2a", 0, 0, 0], ["Ni", "2b", 0, 0.5, 0.2434], ["Pt", "2b", 0, 0.5, 0.7692], ["Al", "2b", 0, 0.5, 0.0134], ["Al", "4d", 0, 0.1833, 0.6634], ["Al", "4d", 0, 0.1952, 0.3473]], "relaxed_in": "r²SCAN", "before_relaxation": {"source": "a calculated one from the Open Quantum Materials Database", "space_group": "Imm2", "cell": {"a": 4.085, "b": 7.198, "c": 9.832}, "sites": [["La", "2a", 0, 0, 0], ["Ni", "2b", 0, 0.5, 0.2448], ["Pt", "2b", 0, 0.5, 0.7671], ["Al", "2b", 0, 0.5, 0.0126], ["Al", "4d", 0, 0.1839, 0.6603], ["Al", "4d", 0, 0.1967, 0.3499]]}}, "values": {"formation_energy_eV_per_atom": -0.799, "energy_above_hull_meV_per_atom": 11, "cohesive_energy_eV_per_atom": 4.83, "band_gap_eV": 0.0, "states_at_fermi_level_per_eV_per_atom": 0.29, "unenhanced_sommerfeld_coefficient_mJ_per_K2_per_mol_of_atoms": 0.68, "density_g_per_cm3": 6.13, "volume_Å3_per_atom": 17.88, "magnetic_order": "none", "formation_energy_with_spin_orbit_eV_per_atom": -0.796, "band_gap_with_spin_orbit_eV": 0.0, "states_at_fermi_level_with_spin_orbit_per_eV_per_atom": 0.29, "dimensions_of_bonding": 3, "is_polar": true, "nearest_neighbours_Å": {"Ni–Al": 2.26, "Pt–Al": 2.4, "La–Ni": 3.24}, "neighbours": {"La": "2 Ni at 3.24 Å, 2 Pt at 3.34 Å and 14 Al at 3.34 to 3.68 Å", "Ni": "7 Al (1 at 2.26, 2 at 2.41 and 4 at 2.55 Å) and 2 La at 3.24 Å", "Pt": "7 Al (1 at 2.40, 2 at 2.49 and 4 at 2.59 Å) and 2 La at 3.34 Å", "Al1": "1 Ni at 2.26 Å, 1 Pt at 2.40 Å (Ni–Al–Pt 180°), 8 Al (4 at 2.84 and 4 at 2.96 Å) and 2 La at 3.58 Å", "Al2": "1 Pt at 2.49 Å, 2 Ni at 2.55 Å, 6 Al at 2.62 to 3.10 Å and 3 La (2 at 3.44 and 1 at 3.56 Å)", "Al3": "1 Ni at 2.41 Å, 2 Pt at 2.59 Å, 6 Al at 2.79 to 3.10 Å and 3 La (2 at 3.34 and 1 at 3.68 Å)"}, "lowest_mixture_of_other_formulas": [{"formula": "LaNi2Al5", "space_group": "Immm", "share_of_atoms": 0.385, "formation_energy_eV_per_atom": -0.636, "structure_is_from": "the Materials Project"}, {"formula": "La4Pt9Al24", "space_group": "P-1", "share_of_atoms": 0.356, "formation_energy_eV_per_atom": -0.968, "structure_is_by_analogy": true}, {"formula": "LaPtAl3", "space_group": "I4mm", "share_of_atoms": 0.192, "formation_energy_eV_per_atom": -0.922, "structure_is_from": "Alexandria"}, {"formula": "Ni3Al4", "space_group": "Ia-3d", "share_of_atoms": 0.067, "formation_energy_eV_per_atom": -0.654, "structure_is_from": "the Materials Project"}], "energy_above_that_mixture_meV_per_atom": 11}, "notes_on_the_results": {"notes": ["No lower state came from starting with parallel or opposed spins."]}, "run_times": {"relaxation_and_ground_state": ["The learned potential PET-OMat, first guess at the structure, which DFT may not use (8 atoms): 9 s on 4 vCPUs (Intel Xeon).", "r²SCAN single point, 8 runs (8 atoms): from 8 s (288 k-points, light settings) to 19 s (288 k-points, spin-polarised, light settings) on 4 vCPUs (AMD EPYC), summing to 1.9 min.", "r²SCAN single point, 4 runs (16 atoms, spin-polarised, light settings): from 14 s (144 k-points) to 19 s (150 k-points) on 16 vCPUs (AMD EPYC), summing to 66 s.", "r²SCAN relaxation (8 atoms, 288 k-points, 5 steps): 12 s on 16 vCPUs (AMD EPYC).", "r²SCAN single point with band energies (8 atoms, 320 k-points, bands at 244 k-points): 12 s on 16 vCPUs (AMD EPYC).", "r²SCAN single point with density of states (8 atoms, 135 k-points, 1,080-point k-mesh for the density of states): 22 s on 4 vCPUs (AMD EPYC).", "r²SCAN+SOC single point with density of states (8 atoms, 135 k-points, 1,080-point k-mesh for the density of states): 20 s on 16 vCPUs (AMD EPYC).", "Together these used 39 vCPU-minutes."]}}